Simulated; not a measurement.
{"formula": "CdZr4(PO4)6", "space_group": "R-3", "property": "surface energy and band edges", "of": {"face": "(0 1 -1 2)", "terminations": ["Cd, with 2 O at 0.19 Å beneath it as cut", "2 O, with P2O4 at 1.09 Å beneath it as cut"]}, "method": {"name": "r²SCAN on a slab", "program": "dft"}, "notes": ["The cut breaks 5.0 Zr–O (2.05 to 2.17 Å) and 3.7 Cd–O (2.37 Å) bonds per nm², for the two new faces together.", "The slab's two sides differ, so its energy and stress are their means, and any pair of numbers is in the order of the terminations.", "The slab is bare and stoichiometric. A learned potential (PET-OMat) chose its cut.", "The remaining notes are on the crystal's structure and ground state.", "The gap in r²SCAN is typically 20 to 30% too narrow, by our tests."], "caution": "Some of these results are doubtful; see the notes after them.", "values": {"mean_surface_energy_J_per_m2": null, "ionisation_energy_eV": null, "electron_affinity_eV": null}, "structure": {"cell": {"a": 8.901, "c": 22.205}, "sites": [["Cd", "3a", 0, 0, 0], ["Zr", "6c", 0, 0, 0.1479], ["Zr", "6c", 0, 0, 0.3643], ["P", "18f", 0.0113, 0.2936, 0.7463], ["O", "18f", 0.0123, 0.1974, 0.8037], ["O", "18f", 0.0259, 0.202, 0.6909], ["O", "18f", 0.028, 0.208, 0.4133], ["O", "18f", 0.0245, 0.8379, 0.9196]], "relaxed_in": "r²SCAN", "starting_structure": "a calculated one from the Materials Project", "slab": {"atoms": 105, "thickness_A": 19.0, "surface_cell": {"a": 8.9, "b": 9.01, "gamma": 90.0}}}, "ground_state": {"method": "r²SCAN", "program": "dft", "energy_above_hull_meV_per_atom": 0, "magnetic_order": "none"}, "notes_on_the_results": {"notes": ["As cut, the slab has an electric field inside, from a polar cut or from charge that passes between its sides, and it wasn't relaxed. Another termination of this face needn't have one. Such a field tilts a slab's levels, and makes its energy depend on its thickness. So its figures are unreliable, and none is given as a value."], "on_the_method": {"known_error": "None applies, since it gives no value."}}, "run_times": {"this_property": ["The learned potential PET-OMat, first guess at the structure, which DFT may not use (35 atoms): 12 s on 4 vCPUs (AMD EPYC).", "The learned potential PET-OMat, screening and relaxations of candidate slabs, 5 runs: from 2.7 min (at most 128 atoms, 1 face) to 16 min (at most 128 atoms, 9 faces) on 16 vCPUs, summing to 40 min.", "r²SCAN single point, 10 runs: from 11 s (70 atoms, 4 k-points, cell with vacuum) to 4.3 min (105 atoms, 42 k-points, cell with vacuum) on 16 vCPUs, summing to 11 min.", "r²SCAN single point, 4 runs (35 atoms, 36 k-points): 36 to 71 s each on 4 vCPUs (Intel Xeon), summing to 3.7 min.", "r²SCAN relaxation in a fixed cell, 5 runs (4 k-points, cell with vacuum): from 18 s (70 atoms, 6 steps) to 94 s (105 atoms, 9 steps) on 16 vCPUs, summing to 4.0 min.", "r²SCAN single point with band energies, 2 runs (105 atoms, 9 k-points, cell with vacuum): 70 s (bands at 8 k-points) and 72 s (bands at 17 k-points) on 16 vCPUs (Intel Xeon).", "r²SCAN single point with band energies (35 atoms, 16 k-points, bands at 1 k-point): 21 s on 4 vCPUs (Intel Xeon).", "HSE06 single point with band energies (35 atoms, 16 k-points, bands at 1 k-point): 17 s on 16 vCPUs (AMD EPYC).", "HSE06 single point, 2 runs (70 atoms, 4 k-points, cell with vacuum): 50 to 80 s each on 16 vCPUs (AMD EPYC).", "Together these used 16 vCPU-hours.", "These runs were for 4 cuts of its faces together."]}}